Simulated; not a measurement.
{"formula": "La2Cu3In", "space_group": "Fmmm", "property": "orbital make-up of the electronic states", "method": {"name": "r²SCAN, with Löwdin's projections of the states", "program": "our DFT code", "known_error": "In our tests on 61 crystals, our DFT code and VASP agreed within 0.05 eV on a centre and 1 point on a share nine times in ten, but another choice of orbitals often changes a share by 10 to 60% of itself, and typically moves a centre by 0.1 eV, or by 0.3 for an early metal's d and 0.7 for a metal's p."}, "notes": ["Our DFT code projects the states on free atoms' orbitals, made orthogonal by Löwdin's method, and our own script averages over energy, so counts and shares are approximate.", "A shell's centre is the mean energy of the middle 80% of its filled states, over all its element's atoms, and its marks are the means around their 10% and 90% points. Its count includes its share of the bonds, so a formally empty shell has one too.", "Energies are from the Fermi level, and states are counted down to −12 eV, or −17 for La 5d, In 5s and In 5p. A shell may have gaps between its marks, so its centre is a mean and needn't be a level. Weight in a distant band can pull a mark far out, and the centre too.", "Densities of states are of both spins, and are converged to about 5%, except beside narrow peaks and in dips. Those at the Fermi level are averaged over about 0.1 eV, so beside a steep edge they take in its tail.", "The rest of the states lies in shells that aren't named, such as most elements' outer s, or in no orbital, as between the atoms. Most metals' empty p shells aren't projected on, so their neighbours' counts and shares take in part of that weight.", "The d shell of La is wide enough to take in part of the neighbours' states, so its weight in the filled states and at the Fermi level can be too high.", "The f shell of La is empty in the free atom, so its count is mixed in from other states, and its weight in the filled states and at the Fermi level depends much on the projection.", "These states are calculated without spin–orbit coupling, which would split In 5p."], "values": {"filled_shells": {"La 5d": {"electrons_per_atom": 2.2, "centre_eV": -2.06, "lower_mark_eV": -4.9, "upper_mark_eV": -0.2}, "La 4f": {"electrons_per_atom": 0.2, "centre_eV": -1.51, "lower_mark_eV": -3.6, "upper_mark_eV": -0.1}, "Cu 3d": {"electrons_per_atom": 9.7, "centre_eV": -3.02, "lower_mark_eV": -3.6, "upper_mark_eV": -2.4}, "In 5s": {"electrons_per_atom": 1.2, "centre_eV": -5.69, "lower_mark_eV": -6.7, "upper_mark_eV": -2.1}, "In 5p": {"electrons_per_atom": 2.4, "centre_eV": -1.73, "lower_mark_eV": -4.1, "upper_mark_eV": -0.2}}, "states_at_the_fermi_level_per_eV_per_atom": 0.91, "mean_states_per_eV_per_atom_in_ranges_from_the_fermi_level": {"−1.5 to 0 eV": 0.56, "−0.3 to 0 eV": 0.71, "0 to 0.3 eV": 0.97, "0 to 1.5 eV": 0.85}, "shares_at_the_fermi_level_percent": {"La 5d": 43, "In 5p": 29, "Cu 3d": 6, "La 4f": 5, "In 5s": 1, "the rest": 16}, "states_at_the_fermi_level_per_eV_per_atom_of_its_element": {"La 5d": 1.17, "La 4f": 0.13, "Cu 3d": 0.12, "In 5s": 0.039, "In 5p": 1.57}}, "structure": {"cell": {"a": 8.075, "b": 8.947, "c": 15.435}, "sites": [["La", "8f", 0.25, 0.25, 0.25], ["La", "8g", 0.2313, 0, 0], ["Cu", "8i", 0, 0, 0.1625], ["Cu", "16m", 0, 0.2428, 0.0804], ["In", "8i", 0, 0, 0.3365]], "relaxed_in": "r²SCAN", "starting_structure": "a calculated one from the Alexandria database"}, "ground_state": {"method": "r²SCAN", "program": "our DFT code", "energy_above_hull_meV_per_atom": 87, "magnetic_order": "none"}, "notes_on_the_results": {"notes": ["Within 1.5 eV of the Fermi level the density of states, per eV and atom and averaged over about 0.1 eV, is highest (1.00) at +0.15 eV. Within 1.5 eV of the Fermi level it is lowest (0.26) at −1.25 eV."]}, "run_times": {"this_property": ["Our DFT code, r²SCAN single point with density of states (12 atoms, 7×7×7 k-mesh, 12×12×12 k-mesh for the density of states): 84 s on 16 vCPUs (Intel Xeon)."]}}